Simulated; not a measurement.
{"formula": "USI3", "space_group": "Imma", "property": "refractive index and optical absorption", "method": {"name": "r²SCAN+rVV10 by independent particles, moved to HSE06's gap, without excitons, local fields, phonons or spin–orbit coupling", "program": "dft", "known_error": "We have no test on magnets, and in our tests on 54 other crystals with direct gaps over 1.2 eV, it missed the refractive index measured below the gap by 3% on average."}, "notes": ["Spin–orbit coupling, which is left out, splits a partly filled f shell, and may change the gap and this spectrum markedly.", "The onsets share the error of HSE06's gap. We have no test on such magnets, and in our tests on four magnetic dioxides of actinides HSE06 missed the measured gap by 0.3 eV on average.", "Coordinates of k are in the reciprocal axes of the conventional cell.", "The remaining notes are on the crystal's structure and ground state.", "A partly filled 5f shell has several states in r²SCAN, and a calculation can end in one that is up to 0.1 eV per atom above the lowest, with another gap and another ranking of the magnetic orders.", "The ground state's moments on uranium are the spins alone, without the orbital moments that spin–orbit coupling brings. The real moments on uranium, and their order, may be quite different, or they may vanish.", "r²SCAN puts the filled 5f levels of uranium too high and the empty ones too low, so the real gap may be much wider than r²SCAN's, as it was by 1.5 to 2 eV in our tests of three dioxides.", "r²SCAN+rVV10 can choose the wrong magnetic order, or give one to a crystal that really has none."], "caution": "Some of these results are doubtful; see the notes after them.", "structure": {"cell": {"a": 8.317, "b": 11.726, "c": 8.31}, "sites": [["U", "4c", 0.25, 0.25, 0.25], ["S", "4e", 0, 0.25, 0.0705], ["I", "4e", 0, 0.25, 0.52], ["I", "8g", 0.25, 0.0049, 0.25]], "relaxed_in": "r²SCAN+rVV10", "starting_structure": "a calculated one from the Alexandria database"}, "values": {"refractive_index_at_long_wavelengths": 2.37, "electronic_permittivity": 5.61, "refractive_index_at_589_nm": 2.86, "refractive_index_at_589_nm_by_polarisation": {"along a": 3.19, "along b": 3.0, "along c": 2.32}, "birefringence_at_long_wavelengths": 0.404, "birefringence_at_589_nm": 0.866, "abbe_number": null, "onset_of_direct_absorption_at_1_per_μm_eV": 1.59, "onset_above_band_gap_eV": 0.26, "onset_of_direct_absorption_at_10_per_μm_eV": 2.3, "direct_absorption_at_589_nm_per_μm": 3.9, "efficiency_of_an_ideal_solar_cell_0.5_μm_thick_by_direct_absorption_percent": 22.9}, "ground_state": {"method": "r²SCAN+rVV10", "program": "dft", "energy_above_hull_meV_per_atom": 92, "magnetic_order": "ferromagnetic", "kind_of_order_is_decided_in_this_method": false}, "notes_on_the_results": {"notes": ["Every transition is moved up by 0.71 eV, which makes the least direct gap 1.35 eV, as in HSE06. The band gap in HSE06 is 1.32 eV, and without phonons nothing is absorbed between the two.", "The transition across r²SCAN+rVV10's least direct gap, at the zone-boundary point k = (0, 1, 0), is forbidden or nearly so: its Kane energy 2|p|²/m is under 0.01 eV. The first transition at that point whose mean Kane energy is 1 eV or more lies 2.56 eV higher.", "Some polarisation reaches 1 per μm at 1.55 eV, and at 2.05 eV all of them do, a spread of 0.50 eV. By axis, it is first reached at 2.05 eV along a, 1.55 eV along b and 1.94 eV along c.", "Up to 8 eV, the mean ε₂, smoothed by 0.1 eV, has peaks of 3.9 at 3.0 eV, 4.0 at 3.9 eV and 5.3 at 5.3 eV.", "Light of 589 nm lies above the direct gap, so the index there is the real part of a complex one, which we haven't tested and which can change fast with the wavelength. The mean index rises by 0.0729 from 656 to 486 nm, for an Abbe number of 25.5, which doesn't count, since the crystal absorbs at or near those wavelengths.", "Sunlight (AM1.5G) offers 35.3 mA/cm² above the band gap of 1.32 eV, of which a film 500 nm thick on a mirror, with no reflection at its front, absorbs 24.5. With only the radiative loss of a perfect absorber with that gap, a film's efficiency would be 22.9%. That is as uncertain as the absorption near the edge.", "The shift exceeds the gap that it corrects, so the strength of the absorption near the edge is uncertain. Where that absorption is strong, the index is uncertain too, even at long wavelengths. In a magnet one shift for all transitions is crude, and those within an ion's own shell, which colour many such crystals, are missing. Local fields would lower the index and the absorption most for light polarised perpendicular to its chains. With uranium, spin–orbit coupling could lower the edge by anything from almost nothing to about 1.2 eV, and no value from this spectrum is corrected for that. If p, d or f levels of uranium and I form a band edge, spin–orbit coupling mixes them, which can brighten a weak or forbidden transition, though not one that parity forbids, and can shrink the spread between polarisations. r²SCAN+rVV10 misplaces the f levels of uranium, so the transitions from or to them are unreliable.", "The remaining notes are on the crystal's structure and ground state.", "The magnetic order is undecided, since the states that were compared may fill their orbitals differently."]}, "run_times": {"this_property": ["HSE06 single point with band energies, 2 runs (10 atoms, 16 k-points, bands at 3 k-points, spin-polarised): 3.8 to 4.3 min each on 16 vCPUs (Intel Xeon).", "PBEsol+U single point, 2 runs (10 atoms, 2×2×2 k-mesh, spin-polarised): 22 to 55 s each on 4 vCPUs (Intel Xeon).", "PBEsol+U search for the lowest filling of the orbitals (10 atoms, 2×2×2 k-mesh, spin-polarised, light settings): 2.4 min on 4 vCPUs (Intel Xeon).", "r²SCAN+rVV10 single point with independent-particle optics, 2 runs (10 atoms, 128 k-points, spin-polarised): 77 s (1 k-point for the optics, 43 empty bands) and 13 min (92 empty bands, k·p interpolation between the k-points) on 16 vCPUs (Intel Xeon).", "Together these used 6.3 vCPU-hours."]}}